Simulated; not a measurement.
{"formula": "SrAu3Al3", "space_group": "Pmmn", "property": "electric field gradients and quadrupole couplings", "method": {"name": "r²SCAN", "program": "dft", "known_error": "These runs use's own PAW data, which differ from the ground state's."}, "notes": ["The gradients are for atoms at rest. Vzz is the tensor's principal value of largest size. A coupling is the size of eQVzz/h, for the isotope's tabulated quadrupole moment Q (Stone, IAEA, INDC(NDS)-0833, 2021). A site's number counts its element's sites in the structure's order.", "Spin–orbit coupling is left out, which can move the gradients at and beside Au. In our tests it moved some heavy elements' by next to nothing, and Bi's in Bi₂Se₃ by over half."], "caution": "Some of these results are doubtful; see the notes after them.", "structure": {"origin_choice": 2, "cell": {"a": 4.328, "b": 7.332, "c": 8.689}, "sites": [["Sr", "2a", 0.25, 0.25, 0.2358], ["Au", "2b", 0.25, 0.75, 0.4575], ["Au", "4e", 0.25, 0.036, 0.9002], ["Al", "2b", 0.25, 0.75, 0.1453], ["Al", "4e", 0.25, 0.0607, 0.6062]], "relaxed_in": "r²SCAN", "starting_structure": "a calculated one, made by putting other elements into a structure from the Materials Project or the Crystallography Open Database and relaxing it with the learned potential PET-OMat"}, "values": {"sites": {"Sr": {"Vzz_1e21_V_per_m2": -1.67, "asymmetry": 0.93, "isotope": "87Sr", "quadrupole_coupling_size_MHz": 12.3, "highest_NQR_line_MHz": 1.9}, "Au1": {"Vzz_1e21_V_per_m2": 14.9, "asymmetry": 0.8, "Vzz_axis": "along c (towards a neighbouring Al)", "isotope": "197Au", "quadrupole_coupling_size_MHz": 197, "highest_NQR_line_MHz": 108}, "Au2": {"Vzz_1e21_V_per_m2": 24.0, "asymmetry": 0.2, "Vzz_axis": "at 81° to its shortest bond (to Al)", "isotope": "197Au", "quadrupole_coupling_size_MHz": 317, "highest_NQR_line_MHz": 160}, "Al1": {"Vzz_1e21_V_per_m2": 0.71, "asymmetry": 0.36, "isotope": "27Al", "quadrupole_coupling_size_MHz": 2.51, "highest_NQR_line_MHz": 0.736}, "Al2": {"Vzz_1e21_V_per_m2": -0.97, "asymmetry": 0.19, "isotope": "27Al", "quadrupole_coupling_size_MHz": 3.44, "highest_NQR_line_MHz": 1.02}}}, "ground_state": {"method": "r²SCAN", "program": "dft", "energy_above_hull_meV_per_atom": 15, "magnetic_order": "none"}, "notes_on_the_results": {"notes": ["By Löwdin's projections in the DFT code, Au1's d orbitals hold 9.52 electrons, and dxy + dx²−y² − (dxz + dyz)/2 − dz² is −0.04, with z along the axis of Vzz; Au2's d orbitals hold 9.63 electrons, and dxy + dx²−y² − (dxz + dyz)/2 − dz² is −0.04, with z along the axis of Vzz. These counts move charge from anions to cations, so they compare only between sites with like neighbours, and to about 0.03 electron. A positive imbalance makes Vzz more positive, but uneven p orbitals, which aren't counted, often outweigh it.", "The gradient at Au1 and Au2 is less sure than the known error says. Those of linear gold(I) were 11 to 38% too small, and those of square-planar gold(III) up to 1.9 mm/s off, most of all where the measured one is near zero.", "At Sr, Al1 and Al2, a coarser mesh of k-points may change the gradient by up to a quarter, or by 0.04 × 10²¹ V/m² where it is small.", "Where the asymmetry is near 1, Vzz's sign and axis say little."]}, "run_times": {"this_property": ["r²SCAN single point with electric field gradients (14 atoms, 720 k-points): 2.2 min on 4 vCPUs (Intel Xeon).", "r²SCAN single point with electric field gradients on a coarser k-mesh as a check (14 atoms, 320 k-points): 63 s on 4 vCPUs (Intel Xeon).", "r²SCAN single point (14 atoms, 320 k-points): 13 s on 16 vCPUs (AMD EPYC).", "Together these used 17 vCPU-minutes."]}}